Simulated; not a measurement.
{"series": "Selective deposition: a molecule's loss from a layer of hexyne [3-hexyne] on amorphous MoO₃ with 4.1 OH per nm² (a model of molybdenum's native oxide), by each co-reactant", "what_changes": "the co-reactant", "about": "These values are gathered from the members' own records, and the series may have further members that aren't given here. A pair of members is compared in the methods that have both. The methods disagree on it if two put it in opposite orders, each by more than any stated margin, and it's otherwise too close to tell if one is within that margin. Signs are counted likewise. A percentage is null where the mean size is within the margin. Agreement between methods doesn't show that they're right.", "quantities": [{"quantity": "the energy of the fastest reaction's top, from the reactants, in eV", "methods_and_checks": ["Each member is the first loss from one small, full layer, of a molecule from its better-held half (or of the nearest pairs, for a disulfide). A molecule's going back as it came is left out of the losses by heat. Which sorts were searched depends on what lies near those molecules, such as a proton of the face's, so a difference between members may be their packings' doing. A lower path, or another reaction altogether, may exist. Plane-wave PAW DFT on slabs in the DFT code. Learned potentials proposed the structures, r²SCAN+rVV10 converged them, and any other method is a single point on those. Energies have no zero-point terms. The fastest of the searched reactions is taken for each member, by transition-state theory at 250 °C and 10 Pa, so its sort can change along the series. No rate can exceed the gas's collisions with a site. A star marks what is bound to the surface, and an amorphous face is one small patch, whose sites may not be typical. A product can fall back until its by-product leaves, or until a further step uses it up, which is assumed to take a second. An H atom that splits off an arriving molecule on a metal is assumed not to return. This method's transition states missed our check against measurements: r²SCAN+rVV10 put 18 of 19, mostly of small molecules on silicon and metals, lower against the gas than experiments do, and was off by 0.38 eV on average (76% of their mean size, or 3.7 decades in a rate at 250 °C), and rev-vdW-DF2 by 0.30 eV (59%). A second check judged r²SCAN+rVV10's mean errors by pass marks that we fixed beforehand. Its measurements are mostly of small molecules, and its desorptions mostly of weakly bound ones, near 200 K. The 55 free-energy barriers to desorption from metals were 22% off, mostly too high, which passes, but is no better than guessing one value for all (rev-vdW-DF2 was 30% off, mostly too low, and misses). Without Au and Ag r²SCAN+rVV10's error is 32%, which would miss. The 31 on bare oxides and graphite were 18% off, which passes (rev-vdW-DF2 was 29% off, and misses). The 20 prefactors of desorption were 1.5 decades off, mostly too high, which only just passes, but is no better than guessing one value for all. The 16 free-energy barriers to a first reaction on metals were 26% off, mostly too low, which misses (rev-vdW-DF2 was 26% off, mostly too low, and misses). The 14 free-energy barriers to a layer's decomposition on metals were 51% off, mostly too high, which misses, and is no better than guessing one value for all (rev-vdW-DF2 was 50% off, and misses). The worst was four times too high, in a perfect layer that left its fragments no free site, and 3 more layers gave no value. The 10 chances that a precursor reacts at a collision were 4.2 decades off, too high in 8, which misses, and is no better than guessing one value for all (rev-vdW-DF2 was 4.0 decades off, too high in 8, and misses). About half of those references are our estimates from the dose that saturates a face, whereas the calculation is for its best site. The 12 chances that H₂ or CH₄ reacts at a collision with a metal were 1.6 decades off, too high in 12, which passes (rev-vdW-DF2 was 1.0 decades off, too high in 10, and passes). The 43 full layers' densities were 27% off, which misses. On metals the outcome was right for 42 of 43 molecules that react on heating, and 18 of 27 that leave whole, which misses. Another 5 of its slowest cases hadn't ended. No rate was checked for a precursor of Mo, Ru or Hf, on a native oxide, or for any precursor on a layer. These are calculated steps on ideal slabs, and no forecast of whether or where a film grows, even where the methods agree. A rule that we built on such steps called 22 of 50 published cases of selective deposition rightly (44%), where always saying “no selectivity” gets 25."], "members": [{"member": "H₂ [hydrogen]", "note": "C₆H₁₁* + H₂ → C₆H₁₂ + H*. D3's coefficients for Mo switch near these structures, by a step of about 0.17 eV for each such atom, so HSE06-D3(BJ)'s values are less sure. The layer is crowded, in that its weakest molecule gains 0.3 eV less than a lone one in r²SCAN+rVV10. Any one molecule's loss can relieve that, so a fast loss may only thin the layer. The C₆H₁₂O that leaves is the enol. The ketone wasn't searched, and may leave sooner.", "r²SCAN+rVV10": 1.64, "rev-vdW-DF2": 1.65, "optB88-vdW": 1.57, "HSE06-D3(BJ)": 1.63}, {"member": "H₂O [water]", "note": "C₆H₁₁O* + H₂O → C₆H₁₂O + OH*. A stretch of its way has no located saddle, and a higher one may lie there. D3's coefficients for Mo switch near these structures, by a step of about 0.18 eV for each such atom, so HSE06-D3(BJ)'s values are less sure. The layer is crowded, in that its weakest molecule gains 0.3 eV less than a lone one in r²SCAN+rVV10. Any one molecule's loss can relieve that, so a fast loss may only thin the layer. The C₆H₁₂O that leaves is the enol. The ketone wasn't searched, and may leave sooner.", "r²SCAN+rVV10": 0.8, "rev-vdW-DF2": 0.86, "optB88-vdW": 0.84, "HSE06-D3(BJ)": 1.05}], "agreement": {"margin": 0.03, "all methods": {"on_each_member's_sign": {"agree": 2, "disagree": 0}, "on_each_pair's_order": {"agree": 1, "disagree": 0}}, "rev-vdW-DF2 against r²SCAN+rVV10": {"on_each_member's_sign": {"agree": 2, "disagree": 0}, "on_each_pair's_order": {"agree": 1, "disagree": 0}, "mean_difference": 0.035, "mean_absolute_difference_as_percent_of_the_mean_size": 2.9, "mean_absolute_difference_in_changes_between_members_as_percent_of_their_mean_size": 6.0}, "optB88-vdW against r²SCAN+rVV10": {"on_each_member's_sign": {"agree": 2, "disagree": 0}, "on_each_pair's_order": {"agree": 1, "disagree": 0}, "mean_difference": -0.015, "mean_absolute_difference_as_percent_of_the_mean_size": 4.5, "mean_absolute_difference_in_changes_between_members_as_percent_of_their_mean_size": 13.1}, "HSE06-D3(BJ) against r²SCAN+rVV10": {"on_each_member's_sign": {"agree": 2, "disagree": 0}, "on_each_pair's_order": {"agree": 1, "disagree": 0}, "mean_difference": 0.12, "mean_absolute_difference_as_percent_of_the_mean_size": 10.7, "mean_absolute_difference_in_changes_between_members_as_percent_of_their_mean_size": 31.0}}}, {"quantity": "the fastest reaction's barrier from the bound molecule, in eV", "methods_and_checks": ["Each member is the first loss from one small, full layer, of a molecule from its better-held half (or of the nearest pairs, for a disulfide). A molecule's going back as it came is left out of the losses by heat. Which sorts were searched depends on what lies near those molecules, such as a proton of the face's, so a difference between members may be their packings' doing. A lower path, or another reaction altogether, may exist. Plane-wave PAW DFT on slabs in the DFT code. Learned potentials proposed the structures, r²SCAN+rVV10 converged them, and any other method is a single point on those. Energies have no zero-point terms. The fastest of the searched reactions is taken for each member, by transition-state theory at 250 °C and 10 Pa, so its sort can change along the series. No rate can exceed the gas's collisions with a site. A star marks what is bound to the surface, and an amorphous face is one small patch, whose sites may not be typical. A product can fall back until its by-product leaves, or until a further step uses it up, which is assumed to take a second. An H atom that splits off an arriving molecule on a metal is assumed not to return. This method's transition states missed our check against measurements: r²SCAN+rVV10 put 18 of 19, mostly of small molecules on silicon and metals, lower against the gas than experiments do, and was off by 0.38 eV on average (76% of their mean size, or 3.7 decades in a rate at 250 °C), and rev-vdW-DF2 by 0.30 eV (59%). A second check judged r²SCAN+rVV10's mean errors by pass marks that we fixed beforehand. Its measurements are mostly of small molecules, and its desorptions mostly of weakly bound ones, near 200 K. The 55 free-energy barriers to desorption from metals were 22% off, mostly too high, which passes, but is no better than guessing one value for all (rev-vdW-DF2 was 30% off, mostly too low, and misses). Without Au and Ag r²SCAN+rVV10's error is 32%, which would miss. The 31 on bare oxides and graphite were 18% off, which passes (rev-vdW-DF2 was 29% off, and misses). The 20 prefactors of desorption were 1.5 decades off, mostly too high, which only just passes, but is no better than guessing one value for all. The 16 free-energy barriers to a first reaction on metals were 26% off, mostly too low, which misses (rev-vdW-DF2 was 26% off, mostly too low, and misses). The 14 free-energy barriers to a layer's decomposition on metals were 51% off, mostly too high, which misses, and is no better than guessing one value for all (rev-vdW-DF2 was 50% off, and misses). The worst was four times too high, in a perfect layer that left its fragments no free site, and 3 more layers gave no value. The 10 chances that a precursor reacts at a collision were 4.2 decades off, too high in 8, which misses, and is no better than guessing one value for all (rev-vdW-DF2 was 4.0 decades off, too high in 8, and misses). About half of those references are our estimates from the dose that saturates a face, whereas the calculation is for its best site. The 12 chances that H₂ or CH₄ reacts at a collision with a metal were 1.6 decades off, too high in 12, which passes (rev-vdW-DF2 was 1.0 decades off, too high in 10, and passes). The 43 full layers' densities were 27% off, which misses. On metals the outcome was right for 42 of 43 molecules that react on heating, and 18 of 27 that leave whole, which misses. Another 5 of its slowest cases hadn't ended. No rate was checked for a precursor of Mo, Ru or Hf, on a native oxide, or for any precursor on a layer. These are calculated steps on ideal slabs, and no forecast of whether or where a film grows, even where the methods agree. A rule that we built on such steps called 22 of 50 published cases of selective deposition rightly (44%), where always saying “no selectivity” gets 25."], "members": [{"member": "H₂ [hydrogen]", "note": "C₆H₁₁* + H₂ → C₆H₁₂ + H*. D3's coefficients for Mo switch near these structures, by a step of about 0.17 eV for each such atom, so HSE06-D3(BJ)'s values are less sure. The layer is crowded, in that its weakest molecule gains 0.3 eV less than a lone one in r²SCAN+rVV10. Any one molecule's loss can relieve that, so a fast loss may only thin the layer. The C₆H₁₂O that leaves is the enol. The ketone wasn't searched, and may leave sooner.", "r²SCAN+rVV10": 1.77, "rev-vdW-DF2": 1.75, "optB88-vdW": 1.72, "HSE06-D3(BJ)": 1.75}, {"member": "H₂O [water]", "note": "C₆H₁₁O* + H₂O → C₆H₁₂O + OH*. A stretch of its way has no located saddle, and a higher one may lie there. D3's coefficients for Mo switch near these structures, by a step of about 0.18 eV for each such atom, so HSE06-D3(BJ)'s values are less sure. The layer is crowded, in that its weakest molecule gains 0.3 eV less than a lone one in r²SCAN+rVV10. Any one molecule's loss can relieve that, so a fast loss may only thin the layer. The C₆H₁₂O that leaves is the enol. The ketone wasn't searched, and may leave sooner.", "r²SCAN+rVV10": 1.77, "rev-vdW-DF2": 1.67, "optB88-vdW": 1.75, "HSE06-D3(BJ)": 1.8}], "agreement": {"margin": 0.03, "all methods": {"on_each_member's_sign": {"agree": 2, "disagree": 0}, "on_each_pair's_order": {"agree": 0, "disagree": 1}}, "rev-vdW-DF2 against r²SCAN+rVV10": {"on_each_member's_sign": {"agree": 2, "disagree": 0}, "on_each_pair's_order": {"agree": 0, "disagree": 0, "too_close_to_tell": 1}, "mean_difference": -0.06, "mean_absolute_difference_as_percent_of_the_mean_size": 3.4, "mean_absolute_difference_in_changes_between_members_as_percent_of_their_mean_size": null}, "optB88-vdW against r²SCAN+rVV10": {"on_each_member's_sign": {"agree": 2, "disagree": 0}, "on_each_pair's_order": {"agree": 0, "disagree": 0, "too_close_to_tell": 1}, "mean_difference": -0.035, "mean_absolute_difference_as_percent_of_the_mean_size": 2.0, "mean_absolute_difference_in_changes_between_members_as_percent_of_their_mean_size": null}, "HSE06-D3(BJ) against r²SCAN+rVV10": {"on_each_member's_sign": {"agree": 2, "disagree": 0}, "on_each_pair's_order": {"agree": 0, "disagree": 0, "too_close_to_tell": 1}, "mean_difference": 0.005, "mean_absolute_difference_as_percent_of_the_mean_size": 1.4, "mean_absolute_difference_in_changes_between_members_as_percent_of_their_mean_size": null}}}, {"quantity": "the fastest reaction's effective free-energy barrier G at 250 °C and 10 Pa, in eV, such that its rate for a site is (kT/h) exp(−G/kT)", "methods_and_checks": ["Each member is the first loss from one small, full layer, of a molecule from its better-held half (or of the nearest pairs, for a disulfide). A molecule's going back as it came is left out of the losses by heat. Which sorts were searched depends on what lies near those molecules, such as a proton of the face's, so a difference between members may be their packings' doing. A lower path, or another reaction altogether, may exist. Plane-wave PAW DFT on slabs in the DFT code. Learned potentials proposed the structures, r²SCAN+rVV10 converged them, and any other method is a single point on those. Energies have no zero-point terms. The fastest of the searched reactions is taken for each member, by transition-state theory at 250 °C and 10 Pa, so its sort can change along the series. No rate can exceed the gas's collisions with a site. A star marks what is bound to the surface, and an amorphous face is one small patch, whose sites may not be typical. A product can fall back until its by-product leaves, or until a further step uses it up, which is assumed to take a second. An H atom that splits off an arriving molecule on a metal is assumed not to return. This method's transition states missed our check against measurements: r²SCAN+rVV10 put 18 of 19, mostly of small molecules on silicon and metals, lower against the gas than experiments do, and was off by 0.38 eV on average (76% of their mean size, or 3.7 decades in a rate at 250 °C), and rev-vdW-DF2 by 0.30 eV (59%). A second check judged r²SCAN+rVV10's mean errors by pass marks that we fixed beforehand. Its measurements are mostly of small molecules, and its desorptions mostly of weakly bound ones, near 200 K. The 55 free-energy barriers to desorption from metals were 22% off, mostly too high, which passes, but is no better than guessing one value for all (rev-vdW-DF2 was 30% off, mostly too low, and misses). Without Au and Ag r²SCAN+rVV10's error is 32%, which would miss. The 31 on bare oxides and graphite were 18% off, which passes (rev-vdW-DF2 was 29% off, and misses). The 20 prefactors of desorption were 1.5 decades off, mostly too high, which only just passes, but is no better than guessing one value for all. The 16 free-energy barriers to a first reaction on metals were 26% off, mostly too low, which misses (rev-vdW-DF2 was 26% off, mostly too low, and misses). The 14 free-energy barriers to a layer's decomposition on metals were 51% off, mostly too high, which misses, and is no better than guessing one value for all (rev-vdW-DF2 was 50% off, and misses). The worst was four times too high, in a perfect layer that left its fragments no free site, and 3 more layers gave no value. The 10 chances that a precursor reacts at a collision were 4.2 decades off, too high in 8, which misses, and is no better than guessing one value for all (rev-vdW-DF2 was 4.0 decades off, too high in 8, and misses). About half of those references are our estimates from the dose that saturates a face, whereas the calculation is for its best site. The 12 chances that H₂ or CH₄ reacts at a collision with a metal were 1.6 decades off, too high in 12, which passes (rev-vdW-DF2 was 1.0 decades off, too high in 10, and passes). The 43 full layers' densities were 27% off, which misses. On metals the outcome was right for 42 of 43 molecules that react on heating, and 18 of 27 that leave whole, which misses. Another 5 of its slowest cases hadn't ended. No rate was checked for a precursor of Mo, Ru or Hf, on a native oxide, or for any precursor on a layer. These are calculated steps on ideal slabs, and no forecast of whether or where a film grows, even where the methods agree. A rule that we built on such steps called 22 of 50 published cases of selective deposition rightly (44%), where always saying “no selectivity” gets 25."], "members": [{"member": "H₂ [hydrogen]", "note": "C₆H₁₁* + H₂ → C₆H₁₂ + H*. In r²SCAN+rVV10 that rate is 10^-12.8 s⁻¹. D3's coefficients for Mo switch near these structures, by a step of about 0.17 eV for each such atom, so HSE06-D3(BJ)'s values are less sure. The layer is crowded, in that its weakest molecule gains 0.3 eV less than a lone one in r²SCAN+rVV10. Any one molecule's loss can relieve that, so a fast loss may only thin the layer. The C₆H₁₂O that leaves is the enol. The ketone wasn't searched, and may leave sooner.", "r²SCAN+rVV10": 2.68, "rev-vdW-DF2": 2.7, "optB88-vdW": 2.61, "HSE06-D3(BJ)": 2.68}, {"member": "H₂O [water]", "note": "C₆H₁₁O* + H₂O → C₆H₁₂O + OH*. A stretch of its way has no located saddle, and a higher one may lie there. In r²SCAN+rVV10 that rate is 10^-6.4 s⁻¹. D3's coefficients for Mo switch near these structures, by a step of about 0.18 eV for each such atom, so HSE06-D3(BJ)'s values are less sure. The layer is crowded, in that its weakest molecule gains 0.3 eV less than a lone one in r²SCAN+rVV10. Any one molecule's loss can relieve that, so a fast loss may only thin the layer. The C₆H₁₂O that leaves is the enol. The ketone wasn't searched, and may leave sooner.", "r²SCAN+rVV10": 2.02, "rev-vdW-DF2": 2.07, "optB88-vdW": 2.06, "HSE06-D3(BJ)": 2.26}], "agreement": {"margin": 0.05, "all methods": {"on_each_member's_sign": {"agree": 2, "disagree": 0}, "on_each_pair's_order": {"agree": 1, "disagree": 0}}, "rev-vdW-DF2 against r²SCAN+rVV10": {"on_each_member's_sign": {"agree": 2, "disagree": 0}, "on_each_pair's_order": {"agree": 1, "disagree": 0}, "mean_difference": 0.035, "mean_absolute_difference_as_percent_of_the_mean_size": 1.5, "mean_absolute_difference_in_changes_between_members_as_percent_of_their_mean_size": 4.5}, "optB88-vdW against r²SCAN+rVV10": {"on_each_member's_sign": {"agree": 2, "disagree": 0}, "on_each_pair's_order": {"agree": 1, "disagree": 0}, "mean_difference": -0.015, "mean_absolute_difference_as_percent_of_the_mean_size": 2.3, "mean_absolute_difference_in_changes_between_members_as_percent_of_their_mean_size": 16.7}, "HSE06-D3(BJ) against r²SCAN+rVV10": {"on_each_member's_sign": {"agree": 2, "disagree": 0}, "on_each_pair's_order": {"agree": 1, "disagree": 0}, "mean_difference": 0.12, "mean_absolute_difference_as_percent_of_the_mean_size": 5.1, "mean_absolute_difference_in_changes_between_members_as_percent_of_their_mean_size": 36.4}}}]}